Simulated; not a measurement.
{"series": "A free film of polar orthorhombic (Pca2₁) HfO2 with (001) faces, at its crystal's own lattice, with 2 × (H2O taken up) on each face of the cell, with 1 × (H⁺ taken off on the polarisation's positive face and H⁺ added on its negative one) in the cell", "what_changes": "the thickness", "about": "These values are gathered from the members' own records, and the series may have further members that aren't given here. A pair of members is compared in the methods that have both. The methods disagree on it if two put it in opposite orders, each by more than any stated margin, and it's otherwise too close to tell if one is within that margin. Signs are counted likewise. A percentage is null where the mean size is within the margin. Agreement between methods doesn't show that they're right.", "quantities": [{"quantity": "the mean surface energy of its two faces, against free H2O at 0 K, in J/m²", "methods_and_checks": ["Single points, in VASP unless another code is named, on r²SCAN+rVV10 structures that the learned potential PET-MAD searched, at 0 K with static nuclei. One-shot HSE06 is HSE06's energy and levels on r²SCAN+rVV10's orbitals, without self-consistency. It hasn't been checked against measurements. A search with twice the effort, from another seed, found a lower form, by over 0.02 J/m², in 3 of 34 films with an ending or moved ions that keep their phase. The largest gain was 0.09 J/m², or 8% of their mean surface energy. The records give the forms so found, but a film with no such start may have missed as much."], "members": [{"member": "2 layers", "note": "Its polar shift is only rough, and can be off by up to 40% of the crystal's. It's taken from its middle cations' bonded anions alone, as the film is too thin or too rearranged for their whole cages.", "r²SCAN+rVV10": -0.179, "r²SCAN": -0.217, "PBEsol": -0.267, "LDA": -0.586, "one-shot HSE06": -0.094, "HSE06": -0.1}, {"member": "3 layers", "note": "The bare film that its change counts from is only metastable, 0.84 J/m² over one that has left the phase, in r²SCAN+rVV10.", "r²SCAN+rVV10": -0.181, "r²SCAN": -0.223, "PBEsol": -0.289, "LDA": -0.621, "one-shot HSE06": -0.096, "HSE06": -0.101}, {"member": "4 layers", "r²SCAN+rVV10": -0.183, "r²SCAN": -0.226, "PBEsol": -0.292, "LDA": -0.624, "one-shot HSE06": -0.098, "HSE06": -0.103}, {"member": "6 layers", "r²SCAN+rVV10": -0.182, "r²SCAN": -0.226, "PBEsol": -0.293, "LDA": -0.626, "one-shot HSE06": -0.096, "HSE06": -0.101}, {"member": "8 layers", "r²SCAN+rVV10": -0.179, "r²SCAN": -0.222, "PBEsol": -0.291, "LDA": -0.627, "one-shot HSE06": -0.091, "HSE06": -0.096}, {"member": "12 layers", "r²SCAN+rVV10": -0.174, "r²SCAN": -0.216, "PBEsol": -0.287, "LDA": -0.617, "one-shot HSE06": -0.08}], "agreement": {"margin": 0.02, "all methods": {"on_each_member's_sign": {"agree": 6, "disagree": 0}, "on_each_pair's_order": {"agree": 0, "disagree": 0, "too_close_to_tell": 15}}, "r²SCAN against r²SCAN+rVV10": {"on_each_member's_sign": {"agree": 6, "disagree": 0}, "on_each_pair's_order": {"agree": 0, "disagree": 0, "too_close_to_tell": 15}, "mean_difference": -0.042, "mean_absolute_difference_as_percent_of_the_mean_size": 23.4, "mean_absolute_difference_in_changes_between_members_as_percent_of_their_mean_size": null}, "PBEsol against r²SCAN+rVV10": {"on_each_member's_sign": {"agree": 6, "disagree": 0}, "on_each_pair's_order": {"agree": 0, "disagree": 0, "too_close_to_tell": 15}, "mean_difference": -0.107, "mean_absolute_difference_as_percent_of_the_mean_size": 59.5, "mean_absolute_difference_in_changes_between_members_as_percent_of_their_mean_size": null}, "LDA against r²SCAN+rVV10": {"on_each_member's_sign": {"agree": 6, "disagree": 0}, "on_each_pair's_order": {"agree": 0, "disagree": 0, "too_close_to_tell": 15}, "mean_difference": -0.437, "mean_absolute_difference_as_percent_of_the_mean_size": 243.3, "mean_absolute_difference_in_changes_between_members_as_percent_of_their_mean_size": null}, "one-shot HSE06 against r²SCAN+rVV10": {"on_each_member's_sign": {"agree": 6, "disagree": 0}, "on_each_pair's_order": {"agree": 0, "disagree": 0, "too_close_to_tell": 15}, "mean_difference": 0.0872, "mean_absolute_difference_as_percent_of_the_mean_size": 48.5, "mean_absolute_difference_in_changes_between_members_as_percent_of_their_mean_size": null}, "HSE06 against r²SCAN+rVV10": {"on_each_member's_sign": {"agree": 5, "disagree": 0}, "on_each_pair's_order": {"agree": 0, "disagree": 0, "too_close_to_tell": 10}, "mean_difference": 0.0806, "mean_absolute_difference_as_percent_of_the_mean_size": 44.6, "mean_absolute_difference_in_changes_between_members_as_percent_of_their_mean_size": null}}}, {"quantity": "the film's energy over the compound's usual crystal, against free H2O at 0 K, in meV per cation", "methods_and_checks": ["Single points, in VASP unless another code is named, on r²SCAN+rVV10 structures that the learned potential PET-MAD searched, at 0 K with static nuclei. One-shot HSE06 is HSE06's energy and levels on r²SCAN+rVV10's orbitals, without self-consistency. It hasn't been checked against measurements. A search with twice the effort, from another seed, found a lower form, by over 0.02 J/m², in 3 of 34 films with an ending or moved ions that keep their phase. The largest gain was 0.09 J/m², or 8% of their mean surface energy. The records give the forms so found, but a film with no such start may have missed as much."], "members": [{"member": "2 layers", "note": "Its polar shift is only rough, and can be off by up to 40% of the crystal's. It's taken from its middle cations' bonded anions alone, as the film is too thin or too rearranged for their whole cages.", "r²SCAN+rVV10": -101.7, "r²SCAN": -116.0, "PBEsol": -158.2, "LDA": -430.2, "one-shot HSE06": -5.0, "HSE06": -8.9}, {"member": "3 layers", "note": "The bare film that its change counts from is only metastable, 0.84 J/m² over one that has left the phase, in r²SCAN+rVV10.", "r²SCAN+rVV10": -54.1, "r²SCAN": -59.7, "PBEsol": -97.5, "LDA": -289.8, "one-shot HSE06": 19.7, "HSE06": 17.3}, {"member": "4 layers", "r²SCAN+rVV10": -30.1, "r²SCAN": -30.7, "PBEsol": -59.4, "LDA": -206.7, "one-shot HSE06": 32.0, "HSE06": 30.4}, {"member": "6 layers", "r²SCAN+rVV10": -4.8, "r²SCAN": 0.2, "PBEsol": -20.0, "LDA": -122.0, "one-shot HSE06": 45.7, "HSE06": 44.9}, {"member": "8 layers", "r²SCAN+rVV10": 8.2, "r²SCAN": 16.4, "PBEsol": 0.4, "LDA": -79.5, "one-shot HSE06": 53.2, "HSE06": 52.8}, {"member": "12 layers", "r²SCAN+rVV10": 21.1, "r²SCAN": 32.2, "PBEsol": 20.9, "LDA": -35.5, "one-shot HSE06": 61.0}], "agreement": {"margin": 3.0, "all methods": {"on_each_member's_sign": {"agree": 1, "disagree": 5}, "on_each_pair's_order": {"agree": 15, "disagree": 0}}, "r²SCAN against r²SCAN+rVV10": {"on_each_member's_sign": {"agree": 5, "disagree": 0, "too_close_to_tell": 1}, "on_each_pair's_order": {"agree": 15, "disagree": 0}, "mean_difference": 0.633, "mean_absolute_difference_as_percent_of_the_mean_size": 20.4, "mean_absolute_difference_in_changes_between_members_as_percent_of_their_mean_size": 21.1}, "PBEsol against r²SCAN+rVV10": {"on_each_member's_sign": {"agree": 5, "disagree": 0, "too_close_to_tell": 1}, "on_each_pair's_order": {"agree": 15, "disagree": 0}, "mean_difference": -25.4, "mean_absolute_difference_as_percent_of_the_mean_size": 69.3, "mean_absolute_difference_in_changes_between_members_as_percent_of_their_mean_size": 48.7}, "LDA against r²SCAN+rVV10": {"on_each_member's_sign": {"agree": 4, "disagree": 2}, "on_each_pair's_order": {"agree": 15, "disagree": 0}, "mean_difference": -167.0, "mean_absolute_difference_as_percent_of_the_mean_size": 455.6, "mean_absolute_difference_in_changes_between_members_as_percent_of_their_mean_size": 225.5}, "one-shot HSE06 against r²SCAN+rVV10": {"on_each_member's_sign": {"agree": 3, "disagree": 3}, "on_each_pair's_order": {"agree": 15, "disagree": 0}, "mean_difference": 61.3, "mean_absolute_difference_as_percent_of_the_mean_size": 167.3, "mean_absolute_difference_in_changes_between_members_as_percent_of_their_mean_size": 46.2}, "HSE06 against r²SCAN+rVV10": {"on_each_member's_sign": {"agree": 2, "disagree": 3}, "on_each_pair's_order": {"agree": 10, "disagree": 0}, "mean_difference": 63.8, "mean_absolute_difference_as_percent_of_the_mean_size": 160.4, "mean_absolute_difference_in_changes_between_members_as_percent_of_their_mean_size": 43.9}}}, {"quantity": "the film's gap, in eV", "methods_and_checks": ["Single points, in VASP unless another code is named, on r²SCAN+rVV10 structures that the learned potential PET-MAD searched, at 0 K with static nuclei. One-shot HSE06 is HSE06's energy and levels on r²SCAN+rVV10's orbitals, without self-consistency. The crystals' ionisation energies in HSE06, one-shot or self-consistent, against 9 from photoemission on oxides and GaN: 7% off on average (our mark is 10%), and 3 are too large in size; the changes between them are 71% off (mark 50%), and 24 of 27 go the right way. This missed our marks. A search with twice the effort, from another seed, found a lower form, by over 0.02 J/m², in 3 of 34 films with an ending or moved ions that keep their phase. The largest gain was 0.09 J/m², or 8% of their mean surface energy. The records give the forms so found, but a film with no such start may have missed as much. With hydrogen on the faces, the levels depend on which of several nearly tied arrangements is lowest. In 33 of our first 94 watered films with several forms, those within 0.1 eV of each other differed by over 0.5 eV in the vacuum's step, and by up to 1.9 eV, or 30% of an ionisation energy. One-shot gaps are wider than self-consistent ones by 10% in TiO2, 32% in CeO2, and within 5% of them in our other compounds that had both."], "members": [{"member": "2 layers", "note": "Its polar shift is only rough, and can be off by up to 40% of the crystal's. It's taken from its middle cations' bonded anions alone, as the film is too thin or too rearranged for their whole cages.", "r²SCAN+rVV10": 5.03, "one-shot HSE06": 5.99, "HSE06": 5.94}, {"member": "3 layers", "note": "The bare film that its change counts from is only metastable, 0.84 J/m² over one that has left the phase, in r²SCAN+rVV10.", "r²SCAN+rVV10": 4.92, "one-shot HSE06": 5.68, "HSE06": 5.59}, {"member": "4 layers", "r²SCAN+rVV10": 4.83, "one-shot HSE06": 5.58, "HSE06": 5.47}, {"member": "6 layers", "r²SCAN+rVV10": 4.63, "one-shot HSE06": 5.38, "HSE06": 5.23}, {"member": "8 layers", "r²SCAN+rVV10": 4.48, "one-shot HSE06": 5.22, "HSE06": 5.02}, {"member": "12 layers", "r²SCAN+rVV10": 4.08, "one-shot HSE06": 4.83}], "agreement": {"margin": 0.05, "all methods": {"on_each_member's_sign": {"agree": 6, "disagree": 0}, "on_each_pair's_order": {"agree": 15, "disagree": 0}}, "one-shot HSE06 against r²SCAN+rVV10": {"on_each_member's_sign": {"agree": 6, "disagree": 0}, "on_each_pair's_order": {"agree": 15, "disagree": 0}, "mean_difference": 0.785, "mean_absolute_difference_as_percent_of_the_mean_size": 16.8, "mean_absolute_difference_in_changes_between_members_as_percent_of_their_mean_size": 18.0}, "HSE06 against r²SCAN+rVV10": {"on_each_member's_sign": {"agree": 5, "disagree": 0}, "on_each_pair's_order": {"agree": 10, "disagree": 0}, "mean_difference": 0.672, "mean_absolute_difference_as_percent_of_the_mean_size": 14.1, "mean_absolute_difference_in_changes_between_members_as_percent_of_their_mean_size": 58.3}}}, {"quantity": "the crystal's ionisation energy through the film's faces, as their mean, in eV", "methods_and_checks": ["Single points, in VASP unless another code is named, on r²SCAN+rVV10 structures that the learned potential PET-MAD searched, at 0 K with static nuclei. One-shot HSE06 is HSE06's energy and levels on r²SCAN+rVV10's orbitals, without self-consistency. The crystals' ionisation energies in HSE06, one-shot or self-consistent, against 9 from photoemission on oxides and GaN: 7% off on average (our mark is 10%), and 3 are too large in size; the changes between them are 71% off (mark 50%), and 24 of 27 go the right way. This missed our marks. A search with twice the effort, from another seed, found a lower form, by over 0.02 J/m², in 3 of 34 films with an ending or moved ions that keep their phase. The largest gain was 0.09 J/m², or 8% of their mean surface energy. The records give the forms so found, but a film with no such start may have missed as much. With hydrogen on the faces, the levels depend on which of several nearly tied arrangements is lowest. In 33 of our first 94 watered films with several forms, those within 0.1 eV of each other differed by over 0.5 eV in the vacuum's step, and by up to 1.9 eV, or 30% of an ionisation energy. One-shot gaps are wider than self-consistent ones by 10% in TiO2, 32% in CeO2, and within 5% of them in our other compounds that had both."], "members": [{"member": "2 layers", "note": "Its polar shift is only rough, and can be off by up to 40% of the crystal's. It's taken from its middle cations' bonded anions alone, as the film is too thin or too rearranged for their whole cages.", "r²SCAN+rVV10": 6.1, "one-shot HSE06": 6.86, "HSE06": 6.83}, {"member": "3 layers", "note": "The bare film that its change counts from is only metastable, 0.84 J/m² over one that has left the phase, in r²SCAN+rVV10.", "r²SCAN+rVV10": 5.89, "one-shot HSE06": 6.65, "HSE06": 6.62}, {"member": "4 layers", "r²SCAN+rVV10": 5.81, "one-shot HSE06": 6.56, "HSE06": 6.54}, {"member": "6 layers", "r²SCAN+rVV10": 5.71, "one-shot HSE06": 6.47, "HSE06": 6.44}, {"member": "8 layers", "r²SCAN+rVV10": 5.7, "one-shot HSE06": 6.45, "HSE06": 6.42}, {"member": "12 layers", "r²SCAN+rVV10": 5.69, "one-shot HSE06": 6.44}], "agreement": {"margin": 0.05, "all methods": {"on_each_member's_sign": {"agree": 6, "disagree": 0}, "on_each_pair's_order": {"agree": 12, "disagree": 0, "too_close_to_tell": 3}}, "one-shot HSE06 against r²SCAN+rVV10": {"on_each_member's_sign": {"agree": 6, "disagree": 0}, "on_each_pair's_order": {"agree": 12, "disagree": 0, "too_close_to_tell": 3}, "mean_difference": 0.755, "mean_absolute_difference_as_percent_of_the_mean_size": 13.0, "mean_absolute_difference_in_changes_between_members_as_percent_of_their_mean_size": 3.3}, "HSE06 against r²SCAN+rVV10": {"on_each_member's_sign": {"agree": 5, "disagree": 0}, "on_each_pair's_order": {"agree": 9, "disagree": 0, "too_close_to_tell": 1}, "mean_difference": 0.728, "mean_absolute_difference_as_percent_of_the_mean_size": 12.5, "mean_absolute_difference_in_changes_between_members_as_percent_of_their_mean_size": 2.0}}}, {"quantity": "the mean surface stress, in N/m", "methods_and_checks": ["Single points, in VASP unless another code is named, on r²SCAN+rVV10 structures that the learned potential PET-MAD searched, at 0 K with static nuclei. One-shot HSE06 is HSE06's energy and levels on r²SCAN+rVV10's orbitals, without self-consistency. It hasn't been checked against measurements. A search with twice the effort, from another seed, found a lower form, by over 0.02 J/m², in 3 of 34 films with an ending or moved ions that keep their phase. The largest gain was 0.09 J/m², or 8% of their mean surface energy. The records give the forms so found, but a film with no such start may have missed as much."], "members": [{"member": "2 layers", "note": "Its polar shift is only rough, and can be off by up to 40% of the crystal's. It's taken from its middle cations' bonded anions alone, as the film is too thin or too rearranged for their whole cages.", "r²SCAN+rVV10": -0.85}, {"member": "3 layers", "note": "The bare film that its change counts from is only metastable, 0.84 J/m² over one that has left the phase, in r²SCAN+rVV10.", "r²SCAN+rVV10": -0.79}, {"member": "4 layers", "r²SCAN+rVV10": -0.76}, {"member": "6 layers", "r²SCAN+rVV10": -0.67}, {"member": "8 layers", "r²SCAN+rVV10": -0.68}, {"member": "12 layers", "r²SCAN+rVV10": -0.38}]}, {"quantity": "the vacuum's level beside the polarisation's negative face, over that beside its positive one, in eV", "methods_and_checks": ["Single points, in VASP unless another code is named, on r²SCAN+rVV10 structures that the learned potential PET-MAD searched, at 0 K with static nuclei. One-shot HSE06 is HSE06's energy and levels on r²SCAN+rVV10's orbitals, without self-consistency. It hasn't been checked against measurements. A search with twice the effort, from another seed, found a lower form, by over 0.02 J/m², in 3 of 34 films with an ending or moved ions that keep their phase. The largest gain was 0.09 J/m², or 8% of their mean surface energy. The records give the forms so found, but a film with no such start may have missed as much. With hydrogen on the faces, the levels depend on which of several nearly tied arrangements is lowest. In 33 of our first 94 watered films with several forms, those within 0.1 eV of each other differed by over 0.5 eV in the vacuum's step, and by up to 1.9 eV, or 30% of an ionisation energy."], "members": [{"member": "2 layers", "note": "Its polar shift is only rough, and can be off by up to 40% of the crystal's. It's taken from its middle cations' bonded anions alone, as the film is too thin or too rearranged for their whole cages.", "r²SCAN+rVV10": 0.15, "r²SCAN": 0.16, "PBEsol": 0.16, "LDA": 0.16}, {"member": "3 layers", "note": "The bare film that its change counts from is only metastable, 0.84 J/m² over one that has left the phase, in r²SCAN+rVV10.", "r²SCAN+rVV10": -0.48, "r²SCAN": -0.48, "PBEsol": -0.46, "LDA": -0.46}, {"member": "4 layers", "r²SCAN+rVV10": -0.55, "r²SCAN": -0.55, "PBEsol": -0.52, "LDA": -0.52}, {"member": "6 layers", "r²SCAN+rVV10": -0.74, "r²SCAN": -0.75, "PBEsol": -0.69, "LDA": -0.67}, {"member": "8 layers", "r²SCAN+rVV10": -0.9, "r²SCAN": -0.9, "PBEsol": -0.82, "LDA": -0.8}, {"member": "12 layers", "r²SCAN+rVV10": -1.28, "r²SCAN": -1.29, "PBEsol": -1.16, "LDA": -1.11}], "agreement": {"margin": 0.05, "all methods": {"on_each_member's_sign": {"agree": 6, "disagree": 0}, "on_each_pair's_order": {"agree": 15, "disagree": 0}}, "r²SCAN against r²SCAN+rVV10": {"on_each_member's_sign": {"agree": 6, "disagree": 0}, "on_each_pair's_order": {"agree": 15, "disagree": 0}, "mean_difference": -0.00167, "mean_absolute_difference_as_percent_of_the_mean_size": 0.7, "mean_absolute_difference_in_changes_between_members_as_percent_of_their_mean_size": 1.5}, "PBEsol against r²SCAN+rVV10": {"on_each_member's_sign": {"agree": 6, "disagree": 0}, "on_each_pair's_order": {"agree": 15, "disagree": 0}, "mean_difference": 0.0517, "mean_absolute_difference_as_percent_of_the_mean_size": 7.6, "mean_absolute_difference_in_changes_between_members_as_percent_of_their_mean_size": 8.7}, "LDA against r²SCAN+rVV10": {"on_each_member's_sign": {"agree": 6, "disagree": 0}, "on_each_pair's_order": {"agree": 15, "disagree": 0}, "mean_difference": 0.0667, "mean_absolute_difference_as_percent_of_the_mean_size": 9.8, "mean_absolute_difference_in_changes_between_members_as_percent_of_their_mean_size": 12.6}}}, {"quantity": "the polar shift in the film's middle, as a percentage of the crystal's", "methods_and_checks": ["Single points, in VASP unless another code is named, on r²SCAN+rVV10 structures that the learned potential PET-MAD searched, at 0 K with static nuclei. One-shot HSE06 is HSE06's energy and levels on r²SCAN+rVV10's orbitals, without self-consistency. It hasn't been checked against measurements. A search with twice the effort, from another seed, found a lower form, by over 0.02 J/m², in 3 of 34 films with an ending or moved ions that keep their phase. The largest gain was 0.09 J/m², or 8% of their mean surface energy. The records give the forms so found, but a film with no such start may have missed as much. With hydrogen on the faces, the levels depend on which of several nearly tied arrangements is lowest. In 33 of our first 94 watered films with several forms, those within 0.1 eV of each other differed by over 0.5 eV in the vacuum's step, and by up to 1.9 eV, or 30% of an ionisation energy."], "members": [{"member": "2 layers", "note": "Its polar shift is only rough, and can be off by up to 40% of the crystal's. It's taken from its middle cations' bonded anions alone, as the film is too thin or too rearranged for their whole cages."}, {"member": "3 layers", "note": "The bare film that its change counts from is only metastable, 0.84 J/m² over one that has left the phase, in r²SCAN+rVV10.", "r²SCAN+rVV10": 104.0}, {"member": "4 layers", "r²SCAN+rVV10": 107.0}, {"member": "6 layers", "r²SCAN+rVV10": 108.0}, {"member": "8 layers", "r²SCAN+rVV10": 109.0}, {"member": "12 layers", "r²SCAN+rVV10": 109.0}]}]}